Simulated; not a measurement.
{"formula": "Ag2As2O7", "space_group": "C2/c", "property": "refractive index and optical absorption", "method": {"name": "r²SCAN by independent particles, moved to HSE06's gap, without excitons, local fields, phonons or spin–orbit coupling", "program": "dft", "known_error": "We have no test on magnets, and in our tests on 54 other crystals with direct gaps over 1.2 eV, it missed the refractive index measured below the gap by 3% on average."}, "notes": ["The onsets share the error of HSE06's gap. We have no test on such magnets, and in our tests on 44 magnetic insulators of 3d metals HSE06 missed the measured gap by 0.7 eV on average.", "The remaining notes are on the crystal's structure and ground state.", "r²SCAN can choose the wrong magnetic order, or give one to a crystal that really has none."], "caution": "Some of these results are doubtful; see the notes after them.", "values": {"refractive_index_at_long_wavelengths": 2.4, "electronic_permittivity": 5.78, "refractive_index_at_589_nm": 3.96, "refractive_index_at_589_nm_by_polarisation": {"nearly perpendicular to the bc plane": 1.83, "at 3° from c": 4.05, "along b": 5.22}, "birefringence_at_long_wavelengths": 1.066, "birefringence_at_589_nm": 3.394, "abbe_number": null, "onset_of_direct_absorption_at_1_per_μm_eV": 2.21, "onset_above_band_gap_eV": 0.04, "onset_of_direct_absorption_at_10_per_μm_eV": 2.21, "direct_absorption_at_589_nm_per_μm": 0, "efficiency_of_an_ideal_solar_cell_0.5_μm_thick_by_direct_absorption_percent": 18.0}, "structure": {"cell": {"a": 7.799, "b": 8.917, "c": 10.066, "beta": 114.62}, "sites": [["Ag", "8f", 0.2151, 0.057, 0.4909], ["As", "8f", 0.2228, 0.2553, 0.7886], ["O", "4e", 0, 0.666, 0.25], ["O", "8f", 0.1315, 0.1336, 0.0792], ["O", "8f", 0.2374, 0.0731, 0.8269], ["O", "8f", 0.2478, 0.2446, 0.3702]], "relaxed_in": "r²SCAN", "starting_structure": "a guess, made by putting other elements into another crystal's structure, and relaxing or resizing it with learned potentials"}, "ground_state": {"method": "r²SCAN", "program": "dft", "energy_above_hull_meV_per_atom": 48, "magnetic_order": "antiferromagnetic"}, "notes_on_the_results": {"notes": ["Every transition is moved up by 1.39 eV, which makes the least direct gap 2.21 eV, as in HSE06. The band gap in HSE06 is 2.17 eV, and without phonons nothing is absorbed between the two.", "The transition across r²SCAN's least direct gap is weak: its Kane energy 2|p|²/m is 0.15 eV, as a mean over polarisations. Several states lie at each end, and the Kane energy is summed over those at one end. No transition at that point up to 3.0 eV higher has a mean Kane energy of 1 eV. But absorption is strong just above that gap, so the transition across the least direct gap doesn't describe the edge.", "The polarisations' onsets lie close together: their spread, from where one reaches 1 per μm to where all do, is 0.05 eV.", "Up to 9 eV, the mean ε₂, smoothed by 0.1 eV, has peaks of 19 at 2.3 eV, 2.6 at 3.7 eV, 1.6 at 5.2 eV and 1.9 at 7.1 eV.", "The mean index doesn't rise from 656 nm to 486, where it is 3.14 and 1.41, so it has no Abbe number.", "Sunlight (AM1.5G) offers 11.1 mA/cm² above the band gap of 2.17 eV, of which a film 500 nm thick on a mirror, with no reflection at its front, absorbs 10.5. With only the radiative loss of a perfect absorber with that gap, a film's efficiency would be 18.0%. That is as uncertain as the absorption near the edge.", "The shift exceeds the gap that it corrects, so the strength of the absorption near the edge is uncertain. Where that absorption is strong, the index is uncertain too, even at long wavelengths. In a magnet one shift for all transitions is crude, and those within an ion's own shell, which colour many such crystals, are missing. Local fields, which are strong in a molecule or a molecular ion, would lower the index most along its bonds, and can halve the birefringence.", "The remaining notes are on the crystal's structure and ground state.", "Without a U, the gap in r²SCAN of a compound with moments on an open d shell can be several times too narrow."]}, "run_times": {"this_property": ["HSE06 single point with band energies (44 atoms, 12 k-points, bands at 8 k-points, spin-polarised): 88 s on 32 vCPUs (AMD EPYC).", "r²SCAN single point with independent-particle optics (44 atoms, 60 k-points, 354 bands, k·p interpolation between the k-points, spin-polarised): 2.6 min on 16 vCPUs (AMD EPYC).", "r²SCAN single point with independent-particle optics (44 atoms, 60 k-points, 1 k-point for the optics, 57 empty bands, spin-polarised): 69 s on 16 vCPUs (AMD EPYC).", "Together these used 1.8 vCPU-hours."]}}